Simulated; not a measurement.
{"formula": "BP", "space_group": "P6_3mc", "property": "elastic stiffness", "method": {"name": "r²SCAN, from the stresses under strains of about 1% with the atoms relaxed, at 0 K", "program": "dft", "known_error": "In our tests of r²SCAN on semiconductors and insulators without moments, the bulk modulus was typically 6% from the measured one (167 crystals), and the shear modulus 4%, mostly too high (57)."}, "notes": ["The constants are the independent ones, in Voigt's notation, with x along a and y in the plane of a and b.", "The first three moduli are a polycrystal's, as Hill's means of Reuss's and Voigt's bounds, and they give the sound speeds and the Debye temperature. The hydrostatic bulk modulus is a single crystal's, in the limit of zero pressure. The minimum conductivity is Cahill's estimate of what vibrations alone would carry in the same solid fully disordered, at high temperature, and isn't the crystal's.", "An elastically stable crystal can still have unstable vibrations.", "The remaining notes are on the crystal's structure and ground state.", "A real form can lie above another if it is made at high pressure or temperature. DFT can also misrank two forms, as r²SCAN puts rutile above anatase, and hcp Co above bcc.", "The gap in r²SCAN is typically 20 to 30% too narrow, by our tests."], "structure": {"cell": {"a": 3.191, "c": 5.295}, "sites": [["B", "2b", "1/3", "2/3", 0], ["P", "2b", "1/3", "2/3", 0.3742]], "relaxed_in": "r²SCAN", "starting_structure": "a calculated one from the Materials Project"}, "values": {"bulk_modulus_GPa": 170, "shear_modulus_GPa": 174, "young_modulus_GPa": 390, "poisson_ratio": 0.12, "elastically_stable": true, "elastic_constants_GPa": {"C11": 427, "C12": 56.9, "C13": 20.3, "C33": 478, "C44": 144}, "density_g_per_cm3": 2.97, "hydrostatic_bulk_modulus_GPa": 170, "bulk_modulus_bounds_GPa": [170, 170], "shear_modulus_bounds_GPa": [172, 177], "universal_anisotropy_index": 0.15, "bulk_over_shear_modulus": 0.97, "young_moduli_along_x_y_z_GPa": [419, 419, 476], "linear_compressibilities_along_x_y_z_per_TPa": [1.99, 1.99, 1.92], "longitudinal_sound_speed_km_per_s": 11.6, "transverse_sound_speed_km_per_s": 7.66, "mean_sound_speed_km_per_s": 8.39, "debye_temperature_K": 1101, "minimum_lattice_thermal_conductivity_W_per_m_K": 2.9}, "measured": ["Measured on BP (F-43m): Debye temperature 985 K.", "Measured on BP (F-43m): Poisson's ratio 0.19.", "Measured on BP (F-43m): Young's modulus 362 GPa (polycrystal, nanoindentation).", "Measured on BP (F-43m): Young's modulus 324 GPa.", "Measured on BP (zinc blende, F-43m): bulk modulus 173 GPa (elastic measurements).", "Measured on BP (cubic zinc-blende, F-43m): bulk modulus 179 GPa (single crystal, 300 K, single-crystal synchrotron XRD in diamond anvil cell).", "Measured on BP (cubic, F-43m): density 2.97 g/cm³ (theoretical density).", "Measured on BP (cubic, F-43m): density 2.9 g/cm³ (298 K).", "Measured on BP (F-43m): shear modulus 136 GPa.", "Measured on BP (F-43m): shear modulus 157 GPa (polycrystal, derived from nanoindentation modulus and X-ray bulk modulus)."], "ground_state": {"method": "r²SCAN", "program": "dft", "energy_above_hull_meV_per_atom": 14, "magnetic_order": "none"}, "notes_on_the_results": {"notes": ["The remaining notes are on the crystal's structure and ground state.", "The crystal lies 14 meV per atom above another structure of this formula, a measured one (COD 1541726) in space group F-43m."]}, "run_times": {"this_property": ["r²SCAN relaxation in a fixed cell for the elastic constants, 4 runs (4 atoms, 486 k-points, 3 steps): 5 to 15 s each on 4 vCPUs, summing to 40 s."]}}